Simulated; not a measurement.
{"formula": "PdZrF6", "space_group": "P-31c", "property": "electric field gradients and quadrupole couplings", "method": {"name": "r²SCAN", "program": "dft", "known_error": "In our tests on 74 crystals, none a known magnet or with a U, 83 quadrupole couplings lay typically 10% from the measured ones, but small ones can be far off, and in four salts with nearly degenerate d orbitals Fe's Mössbauer splittings were mostly 1.6 to 3 times too large."}, "notes": ["The gradients are for atoms at rest. Vzz is the tensor's principal value of largest size. A coupling is the size of eQVzz/h, for the isotope's tabulated quadrupole moment Q (Stone, IAEA, INDC(NDS)-0833, 2021).", "The gradients are those of the magnetic state, whose order, uneven filling of the orbitals or slight distortion can give a site a gradient or an asymmetry that the structure's symmetry forbids. Where it makes a site's atoms differ, the largest is given. An NQR line leaves out the hyperfine field of that order, which would split it.", "The remaining notes are on the crystal's structure and ground state.", "r²SCAN can choose the wrong magnetic order, or give one to a crystal that really has none."], "caution": "The crystal's structure or ground state is in some doubt; see the notes after the results.", "structure": {"cell": {"a": 5.169, "c": 10.053}, "sites": [["Pd", "2c", "1/3", "2/3", 0.25], ["Zr", "2b", 0, 0, 0], ["F", "12i", 0.0135, 0.3226, 0.1181]], "relaxed_in": "r²SCAN", "starting_structure": "a calculated one from the Alexandria database"}, "values": {"sites": {"Pd": {"Vzz_1e21_V_per_m2": null}, "Zr": {"Vzz_1e21_V_per_m2": -2.34, "asymmetry": 0.02, "Vzz_axis": "along c", "isotope": "91Zr", "quadrupole_coupling_size_MHz": 9.97, "highest_NQR_line_MHz": 2.99}, "F": {"Vzz_1e21_V_per_m2": 8.02, "asymmetry": 0.16}}}, "ground_state": {"method": "r²SCAN", "program": "dft", "energy_above_hull_meV_per_atom": 47, "magnetic_order": "antiferromagnetic"}, "notes_on_the_results": {"notes": ["In 10²¹ V/m², Vzz comes out as +0.48 (asymmetry 0.00) at Pd. That isn't given as a value, since it's what is left of large parts that cancel, on which our codes have disagreed.", "Among the atoms of Zr, Vzz lies along 2 different directions.", "The remaining notes are on the crystal's structure and ground state.", "Another structure of this formula, one from the Materials Project in space group R-3, lies 7 meV per atom below the crystal.", "Without a U, the gap in r²SCAN of a compound with moments on an open d shell can be several times too narrow."]}, "run_times": {"this_property": ["r²SCAN single point with electric field gradients (32 atoms, 128 k-points, spin-polarised): 54 s on 16 vCPUs (Intel Xeon)."]}}